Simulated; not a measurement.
{"formula": "KBaPuO4", "space_group": "I4mm", "property": "magnetic ordering temperature, exchange couplings and magnons", "method": {"name": "r²SCAN+U (U = 1 eV on Pu) fit to collinear orders' energies, with a classical Monte Carlo", "program": "The DFT code and UppASD 6.0.2", "known_error": "Our tests had too few crystals with such spins to give its error."}, "notes": ["These values belong to the calculated collinear order, which may well not be the real one, and another order would have others.", "The couplings are from the energies of collinear orders, with the relaxed crystal held. 14 runs were made, in cells of up to 28 atoms. The k-meshes have 24 to 36 points.", "The Curie–Weiss temperature is much rougher than an ordering temperature, and can have the wrong sign where couplings compete.", "With the same couplings, quantum spins S would have mean-field and Curie–Weiss temperatures (S + 1)/S times as large as these classical ones.", "With a U the couplings and magnons may still be too strong. Classical spins order too low, which can hide that in the temperature.", "The remaining notes are on the crystal's structure and ground state.", "With spin–orbit coupling a gap in r²SCAN+U is usually too narrow, so it needn't be nearer the real one than the gap without.", "r²SCAN+U can choose the wrong magnetic order, or give one to a crystal that really has none."], "caution": "Some of these results are doubtful; see the notes after them.", "structure": {"cell": {"a": 4.368, "c": 13.186}, "sites": [["K", "2a", 0, 0, 0], ["Ba", "2a", 0, 0, 0.2945], ["Pu", "2a", 0, 0, 0.6433], ["O", "2a", 0, 0, 0.4903], ["O", "2a", 0, 0, 0.7988], ["O", "4b", 0, 0.5, 0.1542]], "relaxed_in": "r²SCAN+U (U = 1 eV on Pu)", "starting_structure": "a calculated one from the Alexandria database"}, "values": {"neel_temperature_K": null}, "ground_state": {"method": "r²SCAN+U", "program": "dft", "energy_above_hull_meV_per_atom": 0, "magnetic_order": "antiferromagnetic"}, "notes_on_the_results": {"notes": ["Because of the f moments of Pu, none of the figures below is given as a value.", "They are fitted to E = −Σ J e·e over pairs of unit vectors, so a positive J favours parallel spins. There are 4 couplings, out to 8.7 Å, which take in those of longer bonds. Of the couplings, 1 is too small to tell from none, and taken as none. The fit misses the energies by 0.13 meV per spin, where those energies span 12 meV per spin. So large a misfit could hide weak couplings that matter, so the results are rough. The spins are Pu 3.0 μB, by the orders' net moments. Spin–orbit coupling is left out, and the functional describes the f moments of Pu badly, so what follows may be far from the truth.", "The chief couplings in meV, each with the first atom's number of such neighbours and how their spins lie: Pu–Pu −2.96 (4 at 4.37 Å, opposed), −0.23 (4 at 6.18 Å, parallel), −1.46 (4 at 8.74 Å, parallel).", "All of one atom's couplings add up to: Pu +5.08 meV. In such a sum each counts as positive where it favours this order. In the model, parallel spins lie 12 meV per spin above this order, with the structure held.", "Cooled in UppASD, the model ends in a spiral or canted state, 1.8 meV per spin below this order. That gain is 41.0% of the cooled state's energy. In that state the Pu–Pu pairs at 4.37 Å that are opposed in this order have a mean cosine of −0.50, and the Pu–Pu pairs at 8.74 Å that are parallel in this order have a mean cosine of −0.50.", "In a classical Monte Carlo (UppASD) the cooled state orders at 11 K, against 33 K in mean field. That state isn't the collinear order that was calculated. In one direction its order has next to no stiffness, since its layers or chains are hardly coupled or since couplings cancel, and a lone layer or chain of such spins never quite orders. So the Monte Carlo's figure is only an estimate: the temperature at which the order spreads across the finite sample that was simulated, or across one of its layers. Whether and where the real crystal orders would depend on its anisotropy and on quantum fluctuations, which are left out. The Curie–Weiss temperature is −72 K for these classical spins.", "The remaining notes are on the crystal's structure and ground state.", "The ground state's moments on plutonium are the spins alone, without the orbital moments that spin–orbit coupling brings. The real moments on plutonium, and their order, may be quite different, or they may vanish."]}, "run_times": {"this_property": ["r²SCAN+U single point, 10 runs (spin-polarised): from 53 s (14 atoms, 36 k-points) to 31 min (28 atoms, 24 k-points) on 4 vCPUs (Intel Xeon), summing to 85 min.", "r²SCAN+U single point, 4 runs (28 atoms, 24 k-points, spin-polarised): 89 s to 7.0 min each on 16 vCPUs (Intel Xeon), summing to 16 min.", "UppASD, classical Heisenberg Monte Carlo temperature scan with the model's ground state (2 spins and 12 couplings per cell, supercells of some thousands of spins): 53 s on 16 vCPUs (Intel Xeon).", "Together these used 10 vCPU-hours."]}}